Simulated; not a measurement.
{"material": "amorphous Ge₁₅Se₇₅Te₁₀", "family": "selector and phase-change alloys", "design": {"base": "Se", "second": "Ge", "second_percent": 15, "third": "Te", "third_percent": 10, "fourth": null, "fourth_percent": 0}, "nominal_atomic_percent": {"Ge": 15.0, "Se": 75.0, "Te": 10.0}, "method": "One cell of this glass, which learned potentials quenched from the melt and DFT then relaxed. One cell's values scatter about the glass's. The melts were cooled under a load, which was chosen to bring six trial glasses near their measured densities. So fast a quench leaves more disorder than a real glass has, and the composition may really crystallise or unmix. VASP then calculated the cells in r²SCAN+rVV10 at one k-point, without spin. A cell counts as relaxed if no force is over 0.15 eV/Å. A learned potential proposes how the ions follow a strain or a field, and directions in which it slides are pinned. That can leave one cell's modulus a fifth too high. The moduli are Voigt's averages, an upper bound. Neighbours are counted within 0.4 Å of the sum of their covalent radii but not across four-membered rings, and their means are over the atoms. The mean bond length averages each kind of bond's median. The formation energy is from the elements' crystals and molecules, whose runs had their own cutoff and k-meshes, with no correction. The electrons' responses are plain r²SCAN's. The spectrum is of independent electrons on a finer mesh, with the empty bands raised by HSE06's shift. Tauc's line is fitted where α is 100,000 to 400,000 per cm. The index is at 1550 nm, from that spectrum alone. The index leaves out the defects' absorption, below the Tauc gap or under 0.25 eV in r²SCAN. A nearly gapless cell's index can be a fifth from the others'.", "check_against_measurements": {"summary": "Against measurements on chalcogenide films and glasses, this method's mean error, and its root-mean-square error in a change, were: density 3% low and 4% (32 cases, and 1 with no value); Young's modulus 14% low and 20% (32 cases); index 7% high and 11% (18 cases); dielectric constant κ 4% high and 24% (8 cases, and 2 with no value); Tauc gap 22% low and 29% (27 cases). Over amorphous materials of all sorts, they were 1% high and 2% for 50 bond lengths, and 1% high and 13% for 53 coordination numbers. Between like materials the Tauc gap did no better than predicting no change. There were too few cases to judge dielectric constant κ. No formation energy or thermal conductivity was compared.", "properties": {"density": {"bar": "met", "least_change_taken_as_resolved": "10%"}, "Young's modulus": {"bar": "missed, with an error in a change of 20%, against a bar of 13% and 44% for predicting no change", "least_change_taken_as_resolved": "22%"}, "refractive index": {"bar": "missed, with an error in a change of 11%, against a bar of 3.5% and 22% for predicting no change", "least_change_taken_as_resolved": "13%"}, "mean bond length": {"bar": "missed, with an error in a change of 2.7% among films, against a bar of 2% and 22% for predicting no change", "least_change_taken_as_resolved": "4%"}, "mean coordination number": {"bar": "missed, with an error in a change of 13% (15% among films), against a bar of 10% and 69% for predicting no change", "least_change_taken_as_resolved": "17%"}}, "failed": {"Tauc gap, between like materials": "an error in a change of 29%, against a bar of 9% and 24% for predicting no change"}}, "atoms_in_the_cell": {"Ge": 15, "Se": 75, "Te": 10}, "density_g_per_cm3": 4.467, "youngs_modulus_gpa": 13.812, "mean_coordination": 2.32, "mean_bond_length_angstrom": 2.418, "formation_energy_ev_per_atom": -0.039, "refractive_index": 2.841, "tauc_gap_ev": 1.128, "bulk_modulus_gpa": 12.158, "shear_modulus_gpa": 5.269, "hse06_gap_between_levels_at_gamma_ev": 0.608, "failures": ["It gave no response to a field. Its ε∞ was very uneven or far too large, as a level in the gap can make it, and is left out."], "structure_from_the_learned_potential": {"cubic_cell_side_angstrom": 14.625, "positions_angstrom": {"Ge": [[9.934, 7.946, 2.686], [12.168, 3.212, 4.402], [1.27, 7.976, 8.748], [5.548, 4.978, 14.357], [10.658, 1.447, 1.487], [0.563, 5.31, 7.411], [7.26, 6.782, 10.649], [13.893, 14.397, 11.048], [7.179, 8.0, 5.582], [2.89, 14.546, 11.016], [4.11, 11.305, 11.646], [10.847, 14.257, 8.933], [4.552, 8.199, 10.159], [2.988, 5.089, 2.248], [7.841, 2.07, 14.091]], "Se": [[0.102, 10.124, 4.222], [3.119, 7.896, 3.996], [6.052, 6.293, 6.803], [8.882, 9.157, 6.783], [14.437, 11.836, 0.889], [13.168, 12.199, 11.621], [1.318, 6.414, 3.354], [11.72, 4.593, 6.311], [3.815, 10.777, 0.827], [6.66, 4.502, 1.741], [2.718, 2.878, 3.052], [1.471, 5.739, 9.586], [2.082, 9.116, 1.202], [11.077, 9.217, 12.385], [8.159, 6.755, 12.866], [13.357, 3.808, 7.792], [4.949, 14.072, 9.95], [13.203, 10.802, 2.581], [4.834, 3.08, 8.54], [11.947, 13.347, 7.025], [0.169, 9.649, 10.02], [2.72, 11.837, 6.006], [4.809, 6.414, 3.013], [2.757, 2.667, 7.532], [9.586, 9.801, 1.234], [0.857, 2.723, 12.029], [2.093, 14.36, 1.921], [10.037, 13.753, 1.307], [3.355, 9.093, 12.001], [13.662, 1.467, 5.058], [6.346, 3.382, 12.765], [9.253, 1.064, 7.933], [13.737, 4.153, 2.836], [12.187, 1.142, 10.166], [10.462, 5.967, 1.401], [11.604, 9.626, 14.616], [8.742, 5.799, 9.069], [6.314, 10.866, 3.588], [11.187, 6.856, 12.221], [12.78, 14.472, 3.604], [5.804, 9.803, 1.543], [5.02, 5.916, 10.557], [12.966, 0.775, 1.456], [14.083, 4.951, 14.349], [10.115, 2.802, 14.21], [0.137, 6.537, 12.801], [0.605, 9.994, 14.257], [2.755, 1.715, 0.93], [13.151, 6.336, 11.082], [8.496, 2.03, 9.955], [7.935, 7.052, 3.543], [6.327, 11.433, 12.603], [6.424, 2.508, 6.909], [11.594, 8.416, 4.369], [0.553, 12.26, 5.118], [1.078, 14.485, 9.476], [10.996, 12.848, 12.252], [9.746, 12.622, 10.296], [3.145, 4.971, 14.499], [5.37, 9.528, 5.292], [6.124, 7.246, 13.879], [7.919, 0.106, 12.762], [4.034, 13.288, 2.755], [14.507, 0.886, 13.085], [14.617, 10.912, 8.031], [6.759, 9.022, 9.938], [0.014, 7.527, 6.774], [2.548, 12.804, 12.63], [3.139, 2.089, 12.008], [10.07, 2.566, 3.531], [2.291, 4.442, 6.019], [8.62, 13.892, 4.721], [4.283, 11.89, 9.329], [10.53, 7.571, 6.29], [3.451, 8.722, 8.124]], "Te": [[12.954, 6.334, 1.667], [9.959, 4.045, 10.428], [12.126, 10.865, 7.434], [4.766, 0.471, 4.562], [6.85, 1.796, 1.897], [5.904, 4.341, 5.164], [7.661, 13.454, 2.154], [2.838, 14.31, 6.569], [6.504, 13.34, 5.906], [6.034, 13.523, 14.018]]}}, "structure_relaxed_by_dft": {"cubic_cell_side_angstrom": 14.551, "positions_angstrom": {"Ge": [[9.74, 7.768, 2.677], [12.05, 3.252, 4.472], [1.273, 8.008, 8.698], [5.602, 4.833, 14.284], [10.818, 1.443, 1.445], [0.476, 5.336, 7.391], [7.224, 6.65, 10.602], [13.843, 14.271, 11.051], [7.15, 7.879, 5.589], [2.882, 14.504, 10.885], [4.154, 11.309, 11.659], [10.841, 14.275, 8.887], [4.514, 8.155, 10.205], [2.955, 5.108, 2.092], [7.975, 2.086, 14.086]], "Se": [[14.483, 10.121, 4.005], [3.051, 7.966, 3.766], [5.85, 6.367, 6.894], [8.794, 9.259, 6.658], [14.179, 11.978, 0.722], [13.04, 12.081, 11.58], [1.275, 6.439, 3.167], [11.591, 4.737, 6.307], [3.49, 10.891, 0.864], [6.502, 4.273, 1.845], [2.586, 2.909, 2.888], [1.529, 5.742, 9.515], [1.826, 9.149, 1.023], [10.991, 9.142, 12.353], [8.274, 6.476, 12.744], [13.116, 3.953, 7.887], [4.959, 14.046, 9.842], [12.954, 11.051, 2.487], [4.316, 3.019, 8.591], [12.153, 13.483, 7.051], [0.088, 9.666, 9.924], [2.808, 11.47, 5.836], [4.768, 6.356, 3.005], [2.391, 2.453, 7.403], [9.268, 9.604, 1.209], [0.747, 2.655, 11.968], [2.154, 14.298, 1.958], [10.151, 13.662, 1.323], [3.366, 9.085, 12.06], [13.688, 1.652, 5.153], [6.364, 3.32, 12.645], [9.175, 1.091, 7.888], [13.604, 4.139, 2.853], [12.11, 1.16, 10.276], [10.318, 5.843, 1.323], [11.365, 9.57, 0.068], [8.669, 5.683, 8.971], [6.362, 10.546, 3.238], [11.266, 6.791, 12.175], [12.851, 14.484, 3.771], [5.488, 9.737, 1.24], [4.953, 5.851, 10.639], [13.14, 0.789, 1.603], [14.073, 4.883, 14.254], [10.421, 2.709, 14.033], [0.305, 6.511, 12.826], [0.36, 10.099, 14.016], [2.757, 1.705, 0.817], [13.27, 6.365, 11.056], [8.474, 1.962, 9.992], [8.06, 6.568, 3.834], [6.372, 11.356, 12.597], [6.155, 2.556, 7.172], [11.465, 8.52, 4.198], [0.774, 12.196, 4.876], [1.035, 14.263, 9.392], [10.852, 12.77, 12.142], [9.74, 12.532, 10.099], [3.194, 5.035, 14.267], [5.374, 9.389, 5.056], [6.41, 7.078, 13.982], [7.988, 0.078, 12.689], [4.149, 13.421, 2.808], [14.442, 0.796, 13.117], [0.02, 10.878, 7.891], [6.75, 8.915, 9.954], [0.033, 7.57, 6.705], [2.65, 12.883, 12.64], [3.046, 2.148, 11.894], [10.041, 2.455, 3.518], [2.025, 4.303, 5.93], [8.723, 13.67, 5.01], [4.28, 11.833, 9.318], [10.579, 7.803, 6.268], [3.461, 8.819, 8.169]], "Te": [[12.811, 6.247, 1.592], [9.933, 3.997, 10.379], [12.112, 10.969, 7.182], [4.962, 0.765, 4.439], [6.867, 1.571, 2.026], [5.784, 4.321, 5.357], [7.926, 13.3, 2.443], [2.881, 13.934, 6.507], [6.37, 13.377, 5.896], [6.256, 13.404, 14.117]]}}, "run_times": ["melt and quench on a learned NEP in LAMMPS, and an anneal on PET-MAD-S 1.6, 6 runs (100 atoms): 1,051 to 1,116 s each on 4 vCPUs (AMD EPYC).", "r²SCAN+rVV10 relaxation in VASP, 6 runs (100 atoms): 512 to 1,817 s each on 16 vCPUs (AMD EPYC).", "r²SCAN response to a field in VASP, 4 runs (100 atoms): 1,012 to 2,303 s each on 16 vCPUs (AMD EPYC, Intel Xeon).", "r²SCAN+rVV10 force constants in VASP, 4 runs (100 atoms): 459 to 954 s each on 16 vCPUs (AMD EPYC).", "r²SCAN+rVV10 elastic constants in VASP, 6 runs (100 atoms): 657 to 1,423 s each on 16 vCPUs (AMD EPYC, Intel Xeon).", "HSE06 levels in VASP, 4 runs (100 atoms): 156 to 353 s each on 16 vCPUs (AMD EPYC, Intel Xeon).", "r²SCAN optical spectrum in VASP, 4 runs (100 atoms): 467 to 977 s each on 16 vCPUs (AMD EPYC)."]}